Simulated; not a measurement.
{"formula": "GdMn2O5", "space_group": "Pbam", "property": "magnetic ordering temperature, exchange couplings and magnons", "method": {"name": "r²SCAN+U (U = 1.7 eV on Mn) fit to collinear orders' energies, with a classical Monte Carlo", "program": "The DFT code and UppASD 6.0.2", "known_error": "On oxides and fluorides with a U it was mostly too low, and came within a quarter of the measured ordering temperature for 7 of 9 in our first test but only 1 of 11 in a second, where it gave 0.1 to 2 times the measured one, and it was far too high for a ferromagnetic iodide."}, "notes": ["These values belong to the calculated collinear order, which may well not be the real one, and another order would have others.", "The couplings are from the energies of collinear orders, with the relaxed crystal held. 106 runs were made, in cells of up to 64 atoms. The k-meshes have 12 to 24 points.", "The Curie–Weiss temperature is much rougher than an ordering temperature, and can have the wrong sign where couplings compete.", "A coupling's neighbours are the number of such pairs that an atom of its first site has, on average.", "With a U the couplings and magnons may still be too strong. Classical spins order too low, which can hide that in the temperature.", "An element's sites are numbered as they come in the structure.", "The remaining notes are on the crystal's structure and ground state.", "In our tests on oxides, the gap in r²SCAN with a U missed measured ones by 0.5 eV on average, and was about as often too wide as too narrow.", "r²SCAN+U can choose the wrong magnetic order, or give one to a crystal that really has none."], "structure": {"cell": {"a": 7.352, "b": 8.552, "c": 5.701}, "sites": [["Gd", "4g", 0.1388, 0.3281, 0], ["Mn", "4e", 0, 0, 0.2558], ["Mn", "4h", 0.0881, 0.6501, 0.5], ["O", "4f", 0, 0.5, 0.2741], ["O", "4g", 0.1605, 0.0542, 0], ["O", "4h", 0.1513, 0.0657, 0.5], ["O", "8i", 0.1029, 0.7943, 0.2454]], "relaxed_in": "r²SCAN+U (U = 1.7 eV on Mn)", "starting_structure": "a measured one from the Crystallography Open Database"}, "values": {"neel_temperature_K": null, "mean_field_temperature_K": null, "curie_weiss_temperature_K": 9.8, "model_keeps_the_order": null, "magnon_bandwidth_meV": null, "mean_spins_with_what_they_induce_μB": {"Gd": 7.0, "Mn1": 3.0, "Mn2": 4.0}, "chief_couplings": [{"pair": "Mn1–Mn1", "distance_Å": 2.78, "neighbours": 1, "spins": "parallel", "J_meV": 4.2}, {"pair": "Mn1–Mn1", "distance_Å": 2.92, "neighbours": 1, "spins": "parallel", "J_meV": 5.6}, {"pair": "Mn1–Mn1", "distance_Å": 5.7, "neighbours": 2, "spins": "parallel", "J_meV": -1.6}, {"pair": "Mn1–Mn1", "distance_Å": 6.29, "neighbours": 4, "spins": "half opposed", "J_meV": -0.17}, {"pair": "Mn2–Mn2", "distance_Å": 2.88, "neighbours": 1, "spins": "opposed", "J_meV": -12.8}, {"pair": "Mn2–Mn2", "distance_Å": 4.05, "neighbours": 2, "spins": "half opposed", "J_meV": 0.6}, {"pair": "Mn2–Mn2", "distance_Å": 6.12, "neighbours": 1, "spins": "parallel", "J_meV": -1.0}, {"pair": "Mn2–Mn2", "distance_Å": 6.58, "neighbours": 1, "spins": "opposed", "J_meV": 0.5}, {"pair": "Gd–Mn2", "distance_Å": 3.31, "neighbours": 2, "spins": "opposed", "J_meV": -1.4}, {"pair": "Gd–Mn2", "distance_Å": 3.8, "neighbours": 2, "spins": "half opposed", "J_meV": 0.6}, {"pair": "Gd–Mn2", "distance_Å": 3.98, "neighbours": 2, "spins": "parallel", "J_meV": 1.0}, {"pair": "Gd–Mn2", "distance_Å": 5.98, "neighbours": 2, "spins": "half opposed", "J_meV": 0.07}, {"pair": "Gd–Mn2", "distance_Å": 6.42, "neighbours": 2, "spins": "half opposed", "J_meV": -0.15}, {"pair": "Gd–Mn1", "distance_Å": 3.32, "neighbours": 2, "spins": "opposed", "J_meV": -0.18}, {"pair": "Gd–Mn1", "distance_Å": 3.37, "neighbours": 2, "spins": "half opposed", "J_meV": 0.2}, {"pair": "Mn1–Mn2", "distance_Å": 3.36, "neighbours": 2, "spins": "parallel", "J_meV": 6.0}, {"pair": "Mn1–Mn2", "distance_Å": 3.57, "neighbours": 2, "spins": "half opposed", "J_meV": 0.7}, {"pair": "Mn1–Mn2", "distance_Å": 5.29, "neighbours": 2, "spins": "parallel", "J_meV": 0.07}, {"pair": "Mn1–Mn2", "distance_Å": 5.42, "neighbours": 2, "spins": "half opposed", "J_meV": -0.29}, {"pair": "Mn1–Mn2", "distance_Å": 5.77, "neighbours": 2, "spins": "opposed", "J_meV": 0.21}, {"pair": "Gd–Gd", "distance_Å": 3.58, "neighbours": 1, "spins": "opposed", "J_meV": -0.32}, {"pair": "Gd–Gd", "distance_Å": 3.91, "neighbours": 2, "spins": "half opposed", "J_meV": -0.28}, {"pair": "Gd–Gd", "distance_Å": 5.7, "neighbours": 2, "spins": "parallel", "J_meV": 0.17}, {"pair": "Gd–Gd", "distance_Å": 6.91, "neighbours": 4, "spins": "half opposed", "J_meV": 0.06}]}, "measured": ["The measured magnetic order of its Mn atoms is antiferromagnetic, collinear, doubling the 7.4 Å axis (quoted by Khannanov et al., arXiv:1610.06505, 2016).", "A real order can be non-collinear, or repeat over a longer distance than any of the few arrangements that are calculated."], "ground_state": {"method": "r²SCAN+U", "program": "dft", "energy_above_hull_meV_per_atom": 0, "magnetic_order": "antiferromagnetic"}, "notes_on_the_results": {"notes": ["They are fitted to E = −Σ J e·e over pairs of unit vectors, so a positive J favours parallel spins. There are 56 couplings, out to 7.5 Å, which take in those of longer bonds. Of the couplings, 32 are too small to tell from none, and taken as none. The fit misses the energies by 0.13 meV per spin, where those energies span 15 meV per spin.", "All of one atom's couplings add up to: Gd +5.92, Mn1 +18.7, Mn2 +27.8 meV. In such a sum each counts as positive where it favours this order. In the model, parallel spins lie 5.2 meV per spin above this order, with the structure held.", "Cooled in UppASD, the model ends in a spiral or canted state, 0.25 meV per spin below this order. That gain is 2.7% of the cooled state's energy. In that state the Mn1–Mn2 pairs at 3.57 Å that are opposed in this order have a mean cosine of +0.09, and the Gd–Mn2 pairs at 3.80 Å that are opposed in this order have a mean cosine of +0.22. The gain is under twice what the fit misses its own energies by, so it doesn't show which state is really lower.", "In a classical Monte Carlo (UppASD) the cooled state orders at 31 K, against 86 K in mean field. Since that state isn't the collinear order that was calculated, neither of its temperatures is given as a value.", "With the same couplings, quantum spins that all had one S would have mean-field and Curie–Weiss temperatures (S + 1)/S times as large as these classical ones. But the model's moments differ in size, and if the real spins do too, no such factor holds."]}, "run_times": {"this_property": ["r²SCAN+U single point, 101 runs (spin-polarised): from 15 s (32 atoms, 24 k-points) to 2.1 min (64 atoms, 18 k-points) on 16 vCPUs, summing to 76 min.", "r²SCAN+U single point, 5 runs (32 atoms, 24 k-points, spin-polarised): 40 to 45 s each on 4 vCPUs (AMD EPYC), summing to 3.6 min.", "UppASD, classical Heisenberg Monte Carlo temperature scan with the model's ground state (24 spins and 280 couplings per cell, supercells of some thousands of spins): 71 s on 16 vCPUs (AMD EPYC).", "Together these used 21 vCPU-hours."]}}